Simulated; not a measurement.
{"formula": "WFe4Zn", "space_group": "F-43m", "property": "orbital make-up of the electronic states", "method": {"name": "r²SCAN, with Löwdin's projections of the states", "program": "our DFT code", "known_error": "In our tests on 61 crystals, our DFT code and VASP agreed within 0.05 eV on a centre and 1 point on a share nine times in ten, but another choice of orbitals often changes a share by 10 to 60% of itself, and typically moves a centre by 0.1 eV, or by 0.3 for an early metal's d and 0.7 for a metal's p."}, "notes": ["Our DFT code projects the states on free atoms' orbitals, made orthogonal by Löwdin's method, and our own script averages over energy, so counts and shares are approximate.", "A shell's centre is the mean energy of the middle 80% of its filled states, over all its element's atoms, and its marks are the means around their 10% and 90% points. Its count includes its share of the bonds, so a formally empty shell has one too.", "In our tests against measurement (in arXiv:1505.05245 and arXiv:2007.11150), r²SCAN put the d states of Zn and Cd 1.6 to 3.2 eV too high.", "Energies are from the Fermi level, and states are counted down to −12 eV, or −17 for W 5d and Zn 3d. A shell may have gaps between its marks, so its centre is a mean and needn't be a level. Weight in a distant band can pull a mark far out, and the centre too.", "Densities of states are of both spins, and are converged to about 5%, except beside narrow peaks and in dips. Those at the Fermi level are averaged over about 0.1 eV, so beside a steep edge they take in its tail.", "The rest of the states lies in shells that aren't named, such as most elements' outer s, or in no orbital, as between the atoms. Most metals' empty p shells aren't projected on, so their neighbours' counts and shares take in part of that weight.", "These states are calculated without spin–orbit coupling, which would split W 5d.", "The remaining notes are on the crystal's structure and ground state.", "r²SCAN puts the magnetic metals Cr, Fe and Co too low in energy beside many of their compounds, so one that has been made can seem unstable, most of all where that element is among its competing phases.", "The magnetic orders were compared without spin–orbit coupling, which is strong on W, and can change which is lowest.", "r²SCAN can give a metal moments that are too large, or that the real one lacks, and can choose the wrong order."], "structure": {"cell": {"a": 6.692}, "sites": [["W", "4a", 0, 0, 0], ["Fe", "16e", 0.6246, 0.6246, 0.6246], ["Zn", "4c", 0.25, 0.25, 0.25]], "relaxed_in": "r²SCAN", "starting_structure": "a calculated one from the Alexandria database"}, "values": {"filled_shells": {"W 5d": {"electrons_per_atom": 5.2, "centre_eV": -2.99, "lower_mark_eV": -5.4, "upper_mark_eV": -0.9}, "Fe 3d": {"electrons_per_atom": 6.8, "centre_eV": -2.69, "lower_mark_eV": -4.7, "upper_mark_eV": -0.9}, "Zn 3d": {"electrons_per_atom": 9.9, "centre_eV": -7.46, "lower_mark_eV": -7.6, "upper_mark_eV": -7.0}}, "states_at_the_fermi_level_per_eV_per_atom": 0.56, "mean_states_per_eV_per_atom_in_ranges_from_the_fermi_level": {"−1.5 to 0 eV": 0.83, "−0.3 to 0 eV": 0.45, "0 to 0.3 eV": 0.7, "0 to 1.5 eV": 0.83}, "shares_at_the_fermi_level_percent": {"Fe 3d": 66, "W 5d": 18, "the rest": 16}, "states_at_the_fermi_level_per_eV_per_atom_of_its_element": {"W 5d": 0.6, "Fe 3d": 0.55, "Zn 3d": 0.014}}, "ground_state": {"method": "r²SCAN", "program": "our DFT code", "energy_above_hull_meV_per_atom": 194, "magnetic_order": "ferrimagnetic"}, "notes_on_the_results": {"notes": ["Within 1.5 eV of the Fermi level the density of states, per eV and atom and averaged over about 0.1 eV, is highest (1.63) at +0.90 eV. It stays above half of that from +0.73 to +1.13 eV. Within 1.5 eV of the Fermi level it is lowest (0.36) at −0.25 eV."]}, "run_times": {"this_property": ["Our DFT code, r²SCAN single point with density of states (6 atoms, 9×9×9 k-mesh, 17×17×17 k-mesh for the density of states, spin-polarised): 63 s on 4 vCPUs (AMD EPYC)."]}}